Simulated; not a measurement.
{"formula": "RuSbAs", "space_group": "Pmn2_1", "property": "band gap", "method": {"name": "HSE06, without phonons or spin–orbit coupling, but for the values that name the coupling", "program": "dft"}, "notes": ["HSE06's band edges were sought on its k-mesh, at points where the ground state's bands lie at or near their edges, and where its own levels pointed to a narrower gap. So a place that symmetry doesn't fix is usually taken from those bands, and is only rough.", "The change that spin–orbit coupling makes to the gap is from HSE06 made self-consistent with it.", "Coordinates of k are in the reciprocal axes of the conventional cell."], "structure": {"cell": {"a": 3.117, "b": 5.703, "c": 6.463}, "sites": [["Ru", "2a", 0, 0.2298, 0], ["Sb", "2a", 0, 0.4205, 0.369], ["As", "2a", 0, 0.066, 0.6432]], "relaxed_in": "r²SCAN", "starting_structure": "a calculated one from the Open Quantum Materials Database"}, "values": {"band_gap_eV": 0.77, "gap_type": "indirect", "valence_top_at": "zone-boundary point k = (0.5, 0.5, 0.5)", "conduction_bottom_at": "near k = (0.26, 0, 0)", "least_direct_gap_eV": 1.18, "least_direct_gap_at": "near k = (0.25, 0, 0.32)", "band_gap_with_spin_orbit_eV": 0.72, "least_direct_gap_with_spin_orbit_eV": 1.17}, "ground_state": {"method": "r²SCAN", "program": "dft", "energy_above_hull_meV_per_atom": 23, "band_gap_eV": 0.41, "band_gap_with_spin_orbit_eV": 0.37, "magnetic_order": "none"}, "notes_on_the_results": {"on_the_method": {"known_error": "In our tests on 13 compounds of Ru, Rh or Os without moments, to which it gave under 2.3 eV, HSE06's gap was always wider than the measured one, by 0.35 eV on average."}}, "run_times": {"this_property": ["HSE06 single point with band energies, 2 runs (6 atoms): 13 s (32 k-points, bands at 3 k-points) and 41 s (180 k-points, bands at 11 k-points) on 16 vCPUs (AMD EPYC).", "HSE06+SOC single point with band energies (6 atoms, 32 k-points, bands at 3 k-points): 1.7 min on 16 vCPUs (AMD EPYC).", "Together these used 41 vCPU-minutes."]}}